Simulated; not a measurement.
{"step": "Ga–H → bare Ga + H in a nearby bond", "site": "a dangling bond on Ga, backed by three As", "place": "1.2 Å into the In₀.₅Ga₀.₅As from interface 1, the upper (110) face of In₀.₅Ga₀.₅As under Al₂O₃", "stack": "Al₂O₃ on In₀.₅Ga₀.₅As(110)", "series": ["H that leaves one passivated site, to end in a nearby bond (at H110, a dangling bond on Ga, backed by three As) in a stack of Al₂O₃ on In₀.₅Ga₀.₅As(110), by the charge", "the step X–H → bare X + H in a nearby bond (X is the site's own atom), at the dangling bonds in a stack of Al₂O₃ on In₀.₅Ga₀.₅As(110)"], "model": "The clean cell has 262 atoms and is 11.8 × 12.5 Å in the plane. It repeats 18 Å of In₀.₅Ga₀.₅As and 12 Å of amorphous Al₂O₃, with no vacuum. The cell is a periodic stack of 18 Å of In₀.₅Ga₀.₅As(110), at its own r²SCAN lattice in the plane, and 12 Å of amorphous Al₂O₃, of about 3.2 g/cm³. The alloy is ordered, with In and Ga in alternate (110) planes, and Ga in the outer ones. The channel's two faces have 8 Ga–O, 4 As–Al, 2 Ga–H and 2 As–H bonds. The film has just enough oxygen to close every shell. The learned potentials NEP89 and PET-MAD melted the film and cooled it over about 110 ps, with restraints that kept the faces' chosen bonds, the layers and a small dipole, and kept it from crystallising. It was chosen from several such quenches for a clean gap and a weak field in the channel, in r²SCAN. r²SCAN made and undid 12 defects in it, to let it settle, and relaxed its atoms and its period. A real interface has many local structures, and this is only one model. Its faces' As was allowed to bond to the film's metal but not to O, which sets a large dipole. Six As and two Ga atoms there are threefold. In HSE06 the film's bands, and probably its defects' levels with them, lie 1.5 eV lower against the channel than on a cation-terminated (001) face, and the barrier for electrons is 1.2 eV in place of 2.8. Measured barriers are nearer the latter.", "method": "Plane-wave PAW DFT in our DFT code, with waves that fade out about a cutoff of 510 eV and end at 561, the one k-point (¼, ¼, ¼) and 0.01 eV of Gaussian smearing. A model of springs sketched routes for this step, with its possible partners and the sides from which they meet. A learned potential followed those, and proposed 4 routes. The meta-GGA r²SCAN took a single point at each one's top, and relaxed the ends of the lowest 3, with all atoms free in a fixed lattice. It ran a climbing-image nudged elastic band of five inner images on 2 of them, and the one with about the lowest top is given, with a preference for the named bonds and for low ends. The screened hybrid HSE06 then relaxed that route's ends and band again. The values in the double range-separated hybrid HISS are single points on HSE06's structures. The values in the GGA RPBE are single points on r²SCAN's structures. The periodic images of each stage's fitted dipole are removed by this study's own model of layered dielectrics. Every functional's start, top and end were solved with a search for lower electronic states. This is one step at one site of one model, and another mechanism can be lower. The energies have no vibrations, tunnelling or temperature.", "known_errors": "Against 10 measured activation energies of H₂'s reaction with dangling bonds and of the H's loss, with zero-point terms, HSE06 was 0.35 eV off on average (16% of their size). That missed our marks, but beat predicting no change between like cases. The others' mean misses were: HISS 0.36 eV (17%), r²SCAN 0.39 eV (18%). At the Si and Ge of a channel, its barriers counted from H₂ in the gas were on average 0.33 eV too low (21%), and its energies to free an H atom 0.48 eV too high (18%). Some of the measured barriers count from H₂ dissolved in the oxide, which could move that first error by 0.1 eV (6%) either way. Those are all in Si, SiGe, SiC or SiO₂, and no other material's, passivant's or step's energy was checked. In 162 cases drawn at random, a wider search from another seed found a top over 0.1 eV lower in r²SCAN for 11, by up to 1.05 eV (65% of its barrier). In 124 cases, VASP's r²SCAN barrier on the same structures differed by 0.01 eV on average (0.9%).", "notes": ["In HSE06 and r²SCAN H263 ends on As102 alone, and not midway in a bond.", "In HSE06 and r²SCAN the program warned that an end may lie above its minimum, which would make the barrier from it too low.", "In r²SCAN the path dips at least 0.08 eV under its end on that side of the top, so the barrier from that dip is higher."], "conventions": "The reaction energy is the end's less the start's. Each is this route's own local minimum, with the reactants or the products side by side, and their lowest form can lie well under it. Atoms keep their numbers in the clean stack, but for added ones and the site's own H, which follow those, and z runs across the layers. Each near atom is given in one periodic image, so a bond may cross the cell's edge. An IAO charge is an atom's charge in our DFT code's intrinsic atomic orbitals.", "bonds_in_HSE06": {"broken": ["Ga100–As102", "Ga100–H263"], "formed": ["As102–H263"]}, "barrier_eV": {"HSE06": 1.54, "HISS": 1.71, "r²SCAN": 1.43, "RPBE": 1.3}, "reverse_barrier_eV": {"HSE06": 0.48, "HISS": 0.48, "r²SCAN": 0.32, "RPBE": 0.4}, "reaction_energy_eV": {"HSE06": 1.06, "HISS": 1.23, "r²SCAN": 1.11, "RPBE": 0.9}, "agreement_of_the_functionals": {"spread_of_the_barrier": "0.41 eV, or 27% of HSE06's barrier", "all_give_the_reaction_energy_one_sign": true}, "paths": {"HSE06": {"distance_along_it_angstrom": [0.0, 1.06, 1.62, 2.7, 3.89, 4.71, 6.12], "uncorrected_energy_eV": [0.0, -0.01, 0.13, 1.54, 1.05, 1.08, 1.06], "lengths_angstrom": {"Ga100–As102": [2.49, 2.46, 2.56, 3.34, 3.6, 3.48, 2.84], "Ga100–H263": [1.59, 1.62, 1.66, 1.66, 2.1, 2.02, 2.07], "Ga101–H263": [4.39, 3.86, 3.5, 3.04, 2.9, 3.0, 2.87], "As102–H263": [3.35, 3.07, 2.71, 2.05, 1.55, 1.54, 1.56]}}, "r²SCAN": {"distance_along_it_angstrom": [0.0, 0.95, 1.62, 2.67, 4.12, 4.82, 5.91], "uncorrected_energy_eV": [0.0, 0.01, 0.19, 1.43, 1.04, 1.12, 1.12], "lengths_angstrom": {"Ga100–As102": [2.49, 2.47, 2.6, 3.36, 3.57, 3.45, 2.86], "Ga100–H263": [1.58, 1.6, 1.63, 1.65, 2.08, 1.96, 2.05], "Ga101–H263": [4.42, 3.97, 3.51, 3.07, 2.91, 2.87, 2.88], "As102–H263": [3.37, 3.12, 2.72, 2.08, 1.55, 1.55, 1.56]}}}, "hydrogen's_vibrations_in_r²SCAN": {"moving_atoms_with_all_others_held": ["H263"], "harmonic_modes_per_cm": {"start": [537, 643, 1817], "top": ["591i", 655, 1465], "end": [427, 742, 1875]}, "zero_point_energy_to_add_eV": {"barrier": {"H": -0.054, "D": -0.038}, "reverse_barrier": {"H": -0.057, "D": -0.041}, "reaction_energy": {"H": 0.003, "D": 0.002}}}, "rates": {"about": "Estimates as (kT/h) exp(−barrier/kT), with any zero-point term above, and with no entropy or tunnelling. They are for atoms that already lie as at that end, so the supply of a reactant isn't in them. A barrier under 0.15 eV has none, nor has a path with no top between its ends, or an end that is held or that lies over a dip. The isotope ratio is from the harmonic partition functions of the modes above. An error of 0.1 eV is a factor of 18 at 125 °C, and of 6 at 400 °C.", "forward at 125 °C": {"log10_per_second": {"HSE06": -5.9, "HISS": -8.0, "r²SCAN": -4.5, "RPBE": -2.9}, "spread_in_decades": 5.1, "rate_over_that_with_D_for_every_moving_H": 1.8}, "forward at 400 °C": {"log10_per_second": {"HSE06": 2.0, "HISS": 0.7, "r²SCAN": 2.8, "RPBE": 3.8}, "spread_in_decades": 3.1, "rate_over_that_with_D_for_every_moving_H": 1.6}, "reverse at 125 °C": {"log10_per_second": {"HSE06": 7.6, "HISS": 7.6, "r²SCAN": 9.6, "RPBE": 8.6}, "spread_in_decades": 2.0, "rate_over_that_with_D_for_every_moving_H": 1.9}, "reverse at 400 °C": {"log10_per_second": {"HSE06": 10.0, "HISS": 10.0, "r²SCAN": 11.2, "RPBE": 10.6}, "spread_in_decades": 1.2, "rate_over_that_with_D_for_every_moving_H": 1.6}}, "electrons_in_HSE06": {"gap of In₀.₅Ga₀.₅As, eV": 0.52, "start": {"iao_charges": {"H263": -0.16, "Ga100": 0.06, "Ga101": 0.34, "As102": -0.29}}, "top": {"iao_charges": {"H263": -0.06, "Ga100": 0.04, "Ga101": 0.32, "As102": -0.29}, "localised orbitals over the valence edge of In₀.₅Ga₀.₅As": [{"eV": 0.16, "spin": "both", "filling": 1.0, "largest_shares": {"As102": 0.27, "Ga100": 0.15, "H263": 0.11, "As92": 0.05}}]}, "end": {"iao_charges": {"H263": 0.03, "Ga100": -0.07, "Ga101": 0.33, "As102": -0.13}, "localised orbitals over the valence edge of In₀.₅Ga₀.₅As": [{"eV": -0.3, "spin": "both", "filling": 1.0, "largest_shares": {"Ga100": 0.16, "As102": 0.11, "As89": 0.06, "In90": 0.04}}]}}, "ends_in_HSE06": {"start": [{"atom": "H263", "bonds_angstrom": {"Ga100": 1.588}}, {"atom": "Ga100", "bonds_angstrom": {"H263": 1.588, "As89": 2.43, "As102": 2.488, "As99": 2.5}, "bond_angles_degrees": [102.6, 102.8, 102.8, 108.7, 112.9, 125.1]}, {"atom": "Ga101", "bonds_angstrom": {"O111": 1.914, "As102": 2.419, "As86": 2.482, "As97": 2.552}, "bond_angles_degrees": [91.4, 95.2, 104.0, 112.7, 117.0, 126.0]}, {"atom": "As102", "bonds_angstrom": {"Ga101": 2.419, "Ga100": 2.488, "In90": 2.556}, "bond_angles_degrees": [92.5, 103.7, 104.3]}], "end": [{"atom": "H263", "bonds_angstrom": {"As102": 1.56}}, {"atom": "Ga100", "bonds_angstrom": {"As89": 2.534, "As99": 2.631}, "bond_angles_degrees": [97.1]}, {"atom": "Ga101", "bonds_angstrom": {"O111": 1.909, "As102": 2.437, "As86": 2.466, "As97": 2.488}, "bond_angles_degrees": [90.1, 99.2, 103.8, 113.0, 118.0, 123.5]}, {"atom": "As102", "bonds_angstrom": {"H263": 1.56, "Ga101": 2.437, "In90": 2.568}, "bond_angles_degrees": [78.2, 89.0, 98.4]}]}, "near_atoms_in_HSE06_angstrom": {"start": {"H263": [1.31, 1.24, 0.24], "Ga100": [0.36, 1.13, -1.02], "As102": [-1.29, -0.69, -0.62], "Al204": [1.19, -1.34, 1.82], "O124": [-0.38, -0.82, 2.59], "O111": [0.91, -2.55, 0.58], "Al172": [-0.79, 0.92, 2.78], "Ga101": [-0.06, -2.73, -1.06], "O203": [2.49, -0.16, 1.83], "O244": [0.52, 2.09, 2.5], "O231": [-1.88, 1.98, 1.98], "As99": [-1.05, 3.18, -0.84], "As89": [1.92, 1.21, -2.88], "Al210": [2.18, 1.42, 2.58], "Al153": [-0.58, 3.41, 1.53], "In90": [-2.57, -0.86, -2.82], "O114": [-4.19, 0.79, 0.54], "Al242": [1.12, -3.91, 1.65], "As86": [1.71, -3.02, -2.78], "O217": [3.59, 2.37, 2.32], "O109": [0.72, 4.72, 1.15], "As74": [-0.91, -0.92, -4.86], "Ga78": [0.49, 1.14, -4.9], "As97": [-1.19, -4.93, -0.43], "In85": [-2.48, -5.07, -2.72]}, "top, those over 0.1 Å from the start": {"H263": [0.0, 0.0, 0.0], "Ga100": [0.62, 1.31, -0.82], "As102": [-1.66, -1.11, -0.47], "Al204": [1.18, -1.29, 1.72], "Ga101": [-0.13, -2.85, -1.06], "As97": [-1.17, -5.03, -0.42]}, "end, those over 0.1 Å from the start": {"H263": [-0.53, -0.19, -1.8], "Ga100": [0.65, 0.91, -0.5], "As102": [-1.46, -0.96, -0.82], "Al204": [1.17, -1.17, 1.59], "Ga101": [-0.07, -2.94, -1.13], "O203": [2.57, -0.07, 1.82], "As99": [-0.88, 3.03, -0.8], "As89": [1.88, 1.11, -2.71], "In90": [-2.78, -1.09, -3.02], "Al242": [1.14, -3.81, 1.66], "Ga78": [0.49, 1.07, -4.78], "As97": [-1.21, -5.04, -0.44], "In85": [-2.5, -5.2, -2.72]}}, "other_routes_in_r²SCAN": ["Its top lies 0.18 eV over the given one's."], "run_times": ["r²SCAN relaxation in our DFT code (262 atoms): 150 s on 16 vCPUs (AMD EPYC).", "r²SCAN single point with a search for lower states in our DFT code, 4 runs (262 atoms): 126 to 307 s each on 32 vCPUs (AMD EPYC, AMD EPYC 9755, Intel Xeon).", "sketches of the reaction's routes from a model of springs: 3 s on 2 vCPUs (Intel Xeon).", "searches for saddles and their ends with a learned potential, and not DFT (262 atoms): 34 s on one shared H100.", "r²SCAN single point in our DFT code, 4 runs (262 atoms): 76 to 149 s each on 16 vCPUs (AMD EPYC, Intel Xeon).", "r²SCAN relaxation of a reaction's end in our DFT code, 6 runs (262 atoms): 138 to 465 s each on 16 vCPUs (AMD EPYC, Intel Xeon).", "r²SCAN elastic band in our DFT code, 2 runs (262 atoms): 824 to 1,453 s each on 32 vCPUs (AMD EPYC, Intel Xeon).", "HSE06 relaxation in our DFT code (262 atoms): 30 s on one H200.", "HSE06 single point with a search for lower states in our DFT code (262 atoms): 59 s on one H200.", "HSE06 relaxation of a reaction's end in our DFT code, 2 runs (262 atoms): 515 to 1,287 s each on 32 vCPUs (Intel Xeon).", "HSE06 elastic band in our DFT code (262 atoms): 152 s on one H100.", "HSE06 single point with a search for lower states in our DFT code, 3 runs (262 atoms): 56 to 64 s each on one H100.", "HISS single point with a search for lower states in our DFT code, 4 runs (262 atoms): 71 to 87 s each on one H100.", "RPBE single point with a search for lower states in our DFT code, 4 runs (262 atoms): 93 to 272 s each on 32 vCPUs (AMD EPYC, Intel Xeon).", "r²SCAN displacements of hydrogen in our DFT code, 3 runs (262 atoms): 339 to 601 s each on 16 vCPUs (AMD EPYC 9755, Intel Xeon)."]}